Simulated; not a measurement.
{"formula": "GaAl2Te3", "space_group": "C2/m", "property": "orbital make-up of the electronic states", "method": {"name": "r²SCAN+rVV10, with Löwdin's projections of the states", "program": "our DFT code", "known_error": "In our tests on 61 crystals, our DFT code and VASP agreed within 0.05 eV on a centre and 1 point on a share nine times in ten, but another choice of orbitals often changes a share by 10 to 60% of itself, and typically moves a centre by 0.1 eV, or by 0.3 for an early metal's d and 0.7 for a metal's p."}, "notes": ["Our DFT code projects the states on free atoms' orbitals, made orthogonal by Löwdin's method, and our own script averages over energy, so counts and shares are approximate.", "A shell's centre is the mean energy of the middle 80% of its filled states, over all its element's atoms, and its marks are the means around their 10% and 90% points. Its count includes its share of the bonds, so a formally empty shell has one too.", "Energies are from the valence-band top, and states are counted down to −17 eV. A shell may have gaps between its marks, so its centre is a mean and needn't be a level. Weight in a distant band can pull a mark far out, and the centre too.", "The shares of the highest filled and the lowest empty state are means over any states that are degenerate with them. Those within 0.3 eV can differ, since a flatter band nearby can outweigh that state.", "The rest of the states lies in shells that aren't named, such as most elements' outer s, or in no orbital, as between the atoms.", "These states are calculated without spin–orbit coupling, which would split Te 5p.", "The remaining notes are on the crystal's structure and ground state.", "The gap in r²SCAN+rVV10 is typically 20 to 30% too narrow, by our tests."], "structure": {"cell": {"a": 17.849, "b": 4.083, "c": 10.626, "beta": 105.17}, "sites": [["Ga", "4i", 0.2403, 0, 0.3103], ["Al", "4i", 0.1356, 0, 0.4232], ["Al", "4i", 0.4342, 0, 0.9159], ["Te", "4i", 0.1576, 0, 0.0587], ["Te", "4i", 0.1606, 0, 0.6785], ["Te", "4i", 0.4577, 0, 0.6734]], "relaxed_in": "r²SCAN+rVV10", "starting_structure": "a calculated one from the Open Quantum Materials Database"}, "values": {"filled_shells": {"Ga 4s": {"electrons_per_atom": 1.2, "centre_eV": -6.17, "lower_mark_eV": -10.4, "upper_mark_eV": -2.2}, "Ga 4p": {"electrons_per_atom": 1.9, "centre_eV": null, "lower_mark_eV": null, "upper_mark_eV": -0.9}, "Al 3p": {"electrons_per_atom": 1.9, "centre_eV": null, "lower_mark_eV": null, "upper_mark_eV": -0.9}, "Te 5s": {"electrons_per_atom": 1.7, "centre_eV": -11.13, "lower_mark_eV": -12.0, "upper_mark_eV": -6.5}, "Te 5p": {"electrons_per_atom": 4.3, "centre_eV": -2.68, "lower_mark_eV": -5.4, "upper_mark_eV": -1.1}}, "shares_within_0.3_eV_of_the_valence_band_top_percent": {"Te 5p": 63, "Al 3p": 16, "Ga 4p": 11, "Ga 4s": 3, "Te 5s": 2, "the rest": 6}, "shares_within_0.3_eV_of_the_conduction_band_bottom_percent": {"Te 5p": 27, "Al 3p": 25, "Ga 4s": 14, "Ga 4p": 12, "Te 5s": 6, "the rest": 16}, "shares_of_the_highest_filled_state_percent": {"Te 5p": 65, "Ga 4p": 13, "Al 3p": 12, "Ga 4s": 3, "Te 5s": 2, "the rest": 5}, "shares_of_the_lowest_empty_state_percent": {"Al 3p": 30, "Te 5p": 24, "Ga 4s": 12, "Te 5s": 9, "Ga 4p": 9, "the rest": 16}}, "ground_state": {"method": "r²SCAN+rVV10", "program": "our DFT code", "energy_above_hull_meV_per_atom": 0, "magnetic_order": "none"}, "notes_on_the_results": {"notes": ["Part of Ga 4p lies far down, among the s bands, which pull its lower mark down to −11.3 eV, and can pull its centre too, which comes out at −3.78 eV, so neither is given as a value.", "Part of Al 3p lies far down, among the s bands, which pull its lower mark down to −11.4 eV, and can pull its centre too, which comes out at −3.99 eV, so neither is given as a value."]}, "run_times": {"this_property": ["Our DFT code, r²SCAN+rVV10 single point with density of states (12 atoms, 147 k-points, 1,176-point k-mesh for the density of states): 55 s on 16 vCPUs (AMD EPYC)."]}}